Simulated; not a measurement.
{"material": "amorphous Sc₀.₉Si₀.₁O₁.₅₅ on 4H-SiC", "family": "amorphous insulators on GaN and silicon carbide", "design": {"channel": "4H-SiC", "host": "Sc", "guest": "Si", "share": 0.1, "nitrogen": 0}, "what": "one cell of amorphous Sc₀.₉Si₀.₁O₁.₅₅", "formula": "Sc38O65Si4", "method": "Quenched from the melt with the learned potential PET-MAD, which also gave the vibrations, and relaxed with its cell in r²SCAN (our DFT code). The gap with vibrations is from one snapshot, so its difference from the gap at rest is noisy. A gap is at Γ. It passes over one filled level for every 20 anions, and up to as many empty ones that are spread over fewer than ten atoms. Our DFT code is version 0.2.0, and VASP is version 6.6.1, in our patched build r10. PET-MAD gives forces in two ways, as the gradient of its energy and by a quicker direct prediction, which needn't agree with it. This cell was quenched with the gradient, and the glasses in the method's own check against measurements with the direct forces. The optical permittivity is from r²SCAN in VASP.", "check_against_measurements": {"summary": "Barriers for holes were compared with 18 photoemission values from three groups, mostly of simple oxides on GaN. A change of insulator within one group's values was 0.63 eV off, against 1.03 eV for predicting no change, but among the metal oxides alone it was hardly better than predicting no change. Barriers for electrons failed the same check (1.6 eV off, no better than no change), and oxynitrides, the interface's own dipole and the other properties are unchecked.", "properties": {"barrier for holes": {"bar": "missed, with an error in a change of 0.63 eV, where 0.5 was allowed and predicting no change gives 1.03", "least_change_taken_as_resolved": "0.65 eV"}}, "failed": {"barrier for electrons": "an error in a change of 1.63 eV, against a bar of 0.50 and 1.60 for predicting no change"}}, "known_limit": "Against 12 measured cases on GaN and SiC, ten of this method's conduction edges were within about 0.8 eV, as often high as low. MgO's was about 3 eV too low, and that of an oxide of Al and Ti 1.5 eV too high. So a change in the barrier for electrons between insulators was no better than predicting none.", "caveats": ["By our own rule, a cell is partly crystallised if its cations' strongest Bragg peak is over half a perfect crystal's. Glassy ones have 0.15 to 0.4 of it, and some lie between.", "The hybrid's gaps of these glasses can miss those of real films by about 2 eV either way. Silica's is 9.9 eV against a measured 8.9 (Afanas'ev and Stesmans, 2000), and MgO's barriers on GaN are 2.3 eV for holes and 0.1 for electrons, against a measured 1.2 and 2.8 (Supardan and colleagues, 2019)."], "quench_ps": 14.1, "partly_crystallised": false, "density_g_cm3": 3.591, "optical_permittivity_zz": 3.906, "gap_ev": {"r2scan": 4.342, "hse06": 5.529, "dielectric_dependent_pbe0": 6.349, "dielectric_dependent_pbe0_with_vibrations": 6.063}, "cations": {"Sc": {"anions_around": 5.842, "median_bond_angstrom": 2.113}, "Si": {"anions_around": 4.0, "median_bond_angstrom": 1.626}}, "largest_force_left_ev_angstrom": 0.015, "structure_from_learned_potential": {"lattice_angstrom": [[11.003, 0.0, 0.0], [0.0, 11.003, 0.0], [0.0, 0.0, 11.003]], "sites_fractional": [["O", 0.8815, 0.0879, 0.3685], ["Si", 0.927, 0.49, 0.4215], ["O", 0.9305, 0.4613, 0.0908], ["O", 0.4104, 0.6336, 0.9619], ["O", 0.7686, 0.3939, 0.8579], ["O", 0.4433, 0.7383, 0.2147], ["Sc", 0.6059, 0.6009, 0.6364], ["Sc", 0.3923, 0.3323, 0.2683], ["Sc", 0.3514, 0.1403, 0.0504], ["Sc", 0.0695, 0.6937, 0.3512], ["Sc", 0.1917, 0.9158, 0.1177], ["Sc", 0.0518, 0.8141, 0.8325], ["Sc", 0.7995, 0.5498, 0.1789], ["O", 0.4639, 0.4672, 0.6237], ["O", 0.2474, 0.8453, 0.8143], ["O", 0.2162, 0.2122, 0.75], ["Sc", 0.312, 0.6479, 0.1176], ["O", 0.6287, 0.5442, 0.0983], ["O", 0.624, 0.0839, 0.1386], ["Sc", 0.8418, 0.2601, 0.3299], ["O", 0.2073, 0.9207, 0.4569], ["O", 0.433, 0.2183, 0.5985], ["Sc", 0.5705, 0.8408, 0.5128], ["Sc", 0.6934, 0.8352, 0.7613], ["O", 0.6714, 0.6381, 0.7997], ["O", 0.4388, 0.1651, 0.3435], ["O", 0.5148, 0.7763, 0.687], ["O", 0.8082, 0.4623, 0.3405], ["O", 0.5161, 0.4302, 0.3791], ["Sc", 0.1319, 0.5606, 0.7202], ["Sc", 0.3412, 0.5355, 0.501], ["Sc", 0.9055, 0.7779, 0.5786], ["O", 0.6732, 0.216, 0.958], ["Sc", 0.3914, 0.7321, 0.8104], ["O", 0.5135, 0.3741, 0.8584], ["O", 0.4369, 0.9332, 0.421], ["O", 0.496, 0.2861, 0.1025], ["O", 0.694, 0.6952, 0.2533], ["Sc", 0.6692, 0.7401, 0.049], ["O", 0.2015, 0.7645, 0.2274], ["Si", 0.9219, 0.049, 0.7387], ["O", 0.0471, 0.2937, 0.9889], ["Sc", 0.3255, 0.0812, 0.4874], ["Sc", 0.8467, 0.5889, 0.8336], ["O", 0.3676, 0.9914, 0.1568], ["O", 0.6275, 0.9826, 0.6288], ["Si", 0.6447, 0.311, 0.8409], ["O", 0.9311, 0.1978, 0.7356], ["Sc", 0.05, 0.0144, 0.403], ["O", 0.7784, 0.877, 0.1152], ["O", 0.161, 0.1589, 0.4608], ["Sc", 0.5104, 0.0164, 0.2745], ["O", 0.9606, 0.8407, 0.4074], ["O", 0.8706, 0.769, 0.7637], ["Sc", 0.5002, 0.0908, 0.7119], ["O", 0.823, 0.654, 0.0037], ["O", 0.0518, 0.4953, 0.339], ["O", 0.2987, 0.6473, 0.6813], ["O", 0.9397, 0.613, 0.4976], ["O", 0.053, 0.997, 0.7828], ["O", 0.2704, 0.4127, 0.3677], ["Sc", 0.242, 0.0417, 0.8099], ["O", 0.6285, 0.87, 0.9281], ["O", 0.4804, 0.6763, 0.4504], ["O", 0.8872, 0.1272, 0.0518], ["O", 0.1586, 0.5597, 0.0968], ["O", 0.6522, 0.2348, 0.7171], ["Sc", 0.3353, 0.7959, 0.354], ["Sc", 0.4907, 0.4757, 0.0139], ["Sc", 0.3385, 0.3535, 0.7197], ["Sc", 0.752, 0.01, 0.0007], ["O", 0.7372, 0.301, 0.1676], ["O", 0.1928, 0.0635, 0.9976], ["Sc", 0.8364, 0.3415, 0.6546], ["Sc", 0.0832, 0.3114, 0.8137], ["O", 0.088, 0.0071, 0.2258], ["Sc", 0.1054, 0.4016, 0.1577], ["O", 0.01, 0.269, 0.2496], ["Sc", 0.5392, 0.5958, 0.284], ["O", 0.811, 0.0011, 0.8247], ["O", 0.9424, 0.3578, 0.4927], ["O", 0.8981, 0.9895, 0.6023], ["Sc", 0.1331, 0.3354, 0.4491], ["Si", 0.6289, 0.2249, 0.1033], ["O", 0.4012, 0.5015, 0.1727], ["Sc", 0.754, 0.0533, 0.496], ["O", 0.9684, 0.4476, 0.7322], ["O", 0.7182, 0.2295, 0.4739], ["O", 0.0354, 0.6306, 0.8685], ["O", 0.0779, 0.7527, 0.6522], ["O", 0.0748, 0.8223, 0.0136], ["O", 0.3432, 0.9962, 0.653], ["O", 0.7083, 0.4556, 0.5984], ["Sc", 0.864, 0.3076, 0.0126], ["O", 0.208, 0.4279, 0.5926], ["O", 0.2312, 0.6806, 0.4538], ["O", 0.9338, 0.6842, 0.2243], ["Sc", 0.237, 0.816, 0.6092], ["Sc", 0.0115, 0.6559, 0.0534], ["Sc", 0.0593, 0.1475, 0.1129], ["O", 0.2178, 0.4391, 0.8275], ["O", 0.6736, 0.9361, 0.3766], ["O", 0.2469, 0.2658, 0.1456], ["Sc", 0.5726, 0.3366, 0.5284], ["O", 0.4129, 0.1033, 0.8756], ["O", 0.7213, 0.7469, 0.5681], ["Sc", 0.8119, 0.8303, 0.283]]}, "structure_after_r2scan": {"lattice_angstrom": [[10.881, -0.261, -0.156], [-0.261, 10.996, -0.154], [-0.156, -0.154, 11.067]], "sites_fractional": [["O", 0.8878, 0.0954, 0.3795], ["Si", 0.9361, 0.4919, 0.4188], ["O", 0.9339, 0.46, 0.0997], ["O", 0.4339, 0.6468, 0.9666], ["O", 0.7711, 0.3984, 0.8652], ["O", 0.447, 0.7407, 0.2275], ["Sc", 0.6015, 0.6028, 0.6367], ["Sc", 0.3944, 0.3302, 0.2696], ["Sc", 0.3542, 0.1363, 0.0532], ["Sc", 0.0648, 0.7047, 0.352], ["Sc", 0.1862, 0.9158, 0.1197], ["Sc", 0.0526, 0.8136, 0.8332], ["Sc", 0.7963, 0.5503, 0.1798], ["O", 0.4633, 0.4653, 0.6164], ["O", 0.2541, 0.8494, 0.8209], ["O", 0.2144, 0.2128, 0.7518], ["Sc", 0.3207, 0.6549, 0.1149], ["O", 0.6238, 0.547, 0.0964], ["O", 0.6168, 0.0849, 0.134], ["Sc", 0.8464, 0.262, 0.3288], ["O", 0.2044, 0.918, 0.4541], ["O", 0.4339, 0.2157, 0.5978], ["Sc", 0.5725, 0.8377, 0.5065], ["Sc", 0.6963, 0.8472, 0.7501], ["O", 0.6623, 0.6453, 0.8093], ["O", 0.4428, 0.1632, 0.3413], ["O", 0.5141, 0.7806, 0.6783], ["O", 0.8172, 0.4554, 0.335], ["O", 0.5334, 0.4227, 0.371], ["Sc", 0.1355, 0.5595, 0.7238], ["Sc", 0.3312, 0.543, 0.51], ["Sc", 0.906, 0.7795, 0.5783], ["O", 0.6678, 0.2188, 0.956], ["Sc", 0.4074, 0.751, 0.8174], ["O", 0.5123, 0.3755, 0.856], ["O", 0.4385, 0.9348, 0.423], ["O", 0.4952, 0.2874, 0.102], ["O", 0.7043, 0.6744, 0.2928], ["Sc", 0.6555, 0.7134, 0.9948], ["O", 0.2002, 0.7638, 0.2253], ["Si", 0.9174, 0.047, 0.7463], ["O", 0.0473, 0.2947, 0.9909], ["Sc", 0.33, 0.0804, 0.4861], ["Sc", 0.8463, 0.5845, 0.8232], ["O", 0.3667, 0.9856, 0.1547], ["O", 0.6267, 0.9872, 0.6244], ["Si", 0.6441, 0.315, 0.8424], ["O", 0.926, 0.1954, 0.7375], ["Sc", 0.0526, 0.0152, 0.3984], ["O", 0.7488, 0.8545, 0.1052], ["O", 0.169, 0.1591, 0.459], ["Sc", 0.5115, 0.011, 0.2736], ["O", 0.9524, 0.8446, 0.4069], ["O", 0.8711, 0.769, 0.763], ["Sc", 0.5025, 0.0915, 0.7134], ["O", 0.8237, 0.6394, 0.9943], ["O", 0.0598, 0.5063, 0.3374], ["O", 0.3028, 0.6519, 0.6867], ["O", 0.9424, 0.6172, 0.4945], ["O", 0.0489, 0.9981, 0.79], ["O", 0.2783, 0.4129, 0.3725], ["Sc", 0.242, 0.0441, 0.8117], ["O", 0.6065, 0.8679, 0.9068], ["O", 0.4771, 0.67, 0.4552], ["O", 0.8811, 0.1251, 0.059], ["O", 0.1642, 0.5608, 0.0845], ["O", 0.6507, 0.2372, 0.7185], ["Sc", 0.3317, 0.7939, 0.3569], ["Sc", 0.4795, 0.471, 0.0146], ["Sc", 0.3374, 0.3529, 0.7156], ["Sc", 0.7406, 0.9996, 0.0072], ["O", 0.7398, 0.3018, 0.1669], ["O", 0.191, 0.0619, 0.9991], ["Sc", 0.8349, 0.3357, 0.6453], ["Sc", 0.083, 0.3113, 0.8157], ["O", 0.0833, 0.0091, 0.2234], ["Sc", 0.1107, 0.4091, 0.1598], ["O", 0.02, 0.2726, 0.2573], ["Sc", 0.5389, 0.5935, 0.2904], ["O", 0.8058, 0.0005, 0.8322], ["O", 0.9498, 0.3626, 0.4901], ["O", 0.8872, 0.9817, 0.6117], ["Sc", 0.1334, 0.3305, 0.4404], ["Si", 0.6269, 0.2259, 0.0996], ["O", 0.3946, 0.5017, 0.171], ["Sc", 0.7572, 0.0559, 0.4979], ["O", 0.9717, 0.4417, 0.7305], ["O", 0.7273, 0.2354, 0.4847], ["O", 0.0347, 0.6293, 0.8644], ["O", 0.0799, 0.7566, 0.654], ["O", 0.067, 0.8212, 0.0133], ["O", 0.3401, 0.9967, 0.6541], ["O", 0.7121, 0.4617, 0.6126], ["Sc", 0.8642, 0.3062, 0.0138], ["O", 0.2035, 0.4279, 0.5935], ["O", 0.2276, 0.6846, 0.4587], ["O", 0.9326, 0.6899, 0.217], ["Sc", 0.2424, 0.8176, 0.6126], ["Sc", 0.0111, 0.6502, 0.0501], ["Sc", 0.0634, 0.1505, 0.1127], ["O", 0.2257, 0.4419, 0.8279], ["O", 0.6747, 0.9355, 0.3728], ["O", 0.2471, 0.2625, 0.1466], ["Sc", 0.5724, 0.3363, 0.5249], ["O", 0.4145, 0.1052, 0.8782], ["O", 0.7189, 0.7479, 0.5733], ["Sc", 0.8031, 0.8233, 0.2762]]}, "run_times": ["r²SCAN and HSE06 on the channel's crystal in our DFT code (8 atoms): 8 s on 16 vCPUs (Intel Xeon).", "melt and quench of the insulator on the channel with PET-MAD, 10 runs (282 atoms): 779 to 1,860 s each on 16 vCPUs (AMD EPYC, Intel Xeon).", "r²SCAN relaxation of the stack in our DFT code, 10 runs (378 atoms): 153 to 546 s each on 16 vCPUs (AMD EPYC, Intel Xeon).", "melt, quench and vibrations of the glass with PET-MAD, on its energy's gradient, 6 runs (107 atoms): 3,267 to 3,553 s each on 4 vCPUs (AMD EPYC).", "r²SCAN relaxation of the glass in our DFT code, 6 runs (107 atoms): 120 to 359 s each on 16 vCPUs (AMD EPYC, Intel Xeon).", "levels of the glass in our DFT code, once with HSE06 and twice with dielectric-dependent PBE0, 6 runs (107 atoms): 250 to 1,252 s each on 16 vCPUs (AMD EPYC, Intel Xeon)."]}